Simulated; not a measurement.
{"formula": "MgIr3Si7", "space_group": "R-3c", "property": "surface energy and work function", "of": {"face": "(0 0 0 1)", "terminations": ["Mg, with 3 Si at 0.58 Å beneath it as cut", "3 Si, with Ir3Si at 1.07 Å beneath it as cut"]}, "method": {"name": "r²SCAN on a slab", "program": "dft", "known_error": "In our r²SCAN tests, work functions were 0.2 eV too low on average and up to 0.7 (37 faces of 16 crystals), and five elements' mean surface energies within 21% of measurement; compounds' are untested."}, "notes": ["The surface stress is rough: in our test on one face of a metal, it went from 0.8 to 1.9 N/m with the mesh and the thickness.", "The slab's two sides differ, so its energy and stress are their means, and any pair of numbers is in the order of the terminations.", "The slab is bare and stoichiometric. A learned potential (PET-OMat) chose its cut and starting positions, from which r²SCAN relaxed it, with its middle held. A reconstruction may have been missed, and no other thickness was tried.", "The values leave out spin–orbit coupling."], "structure": {"cell": {"a": 7.533, "c": 19.867}, "sites": [["Mg", "6b", 0, 0, 0], ["Ir", "18e", 0.3242, 0, 0.25], ["Si", "6a", 0, 0, 0.25], ["Si", "36f", 0.0121, 0.2009, 0.1373]], "relaxed_in": "r²SCAN", "starting_structure": "a measured one from the Crystallography Open Database", "slab": {"atoms": 44, "thickness_A": 13.2, "surface_cell": {"a": 7.53, "b": 7.53, "gamma": 120.0}}}, "values": {"mean_surface_energy_J_per_m2": 1.57, "work_function_eV": [4.12, 4.74], "mean_tensile_surface_stress_averaged_over_directions_N_per_m": 0.3, "outer_atoms_move_out_from_slab_middle_A": [{"Mg": -0.35}, {"Si": -0.2}]}, "ground_state": {"method": "r²SCAN", "program": "dft", "energy_above_hull_meV_per_atom": 1, "magnetic_order": "none"}, "notes_on_the_results": {"notes": ["The cut breaks 12.2 Ir–Si (2.44 Å), 12.2 Mg–Si (3.10 to 3.16 Å) and 6.1 Mg–Ir (3.04 Å) bonds per nm², for the two new faces together.", "Another cut of this face gives 1.56 J/m²."]}, "run_times": {"this_property": ["The learned potential PET-OMat, first guess at the structure, which DFT may not use (22 atoms): 40 s on 4 vCPUs (AMD EPYC).", "The learned potential PET-OMat, screening and relaxations of candidate slabs, 3 runs (at most 112 atoms): from 2.7 min (1 face) to 5.4 min (14 faces) on 16 vCPUs (AMD EPYC), summing to 11 min.", "r²SCAN relaxation in a fixed cell, 6 runs (cell with vacuum): from 30 s (44 atoms, 25 k-points, 5 steps) to 6.3 min (88 atoms, 15 k-points, 12 steps) on 16 vCPUs (AMD EPYC), summing to 19 min.", "r²SCAN single point, 11 runs: from 36 s (44 atoms, 64 k-points, cell with vacuum) to 5.2 min (88 atoms, 32 k-points, cell with vacuum) on 16 vCPUs (AMD EPYC), summing to 24 min.", "Together these used 14 vCPU-hours.", "These runs were for 6 cuts of its faces together."]}}